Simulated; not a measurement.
{"formula": "NaPTeO5", "space_group": "P-1", "property": "surface energy and band edges", "of": {"face": "(1 0 -1)", "termination": "Na, with O at 0.72 Å beneath it as cut"}, "method": {"name": "r²SCAN on a slab, with HSE06 for the band edges that are marked so", "program": "dft", "known_error": "In our tests on ten faces, ionisation energies were on average 0.4 eV off in HSE06 and 0.8 in r²SCAN, and up to 1.1 and 1.7 too low (MgO), and seven faces' affinities 0.3 and 0.4 eV off on average, and up to 0.9 and 1.2; the surface energy is untested."}, "notes": ["The cut breaks 13.7 Na–O (2.30 to 2.64 Å) bonds per nm², for the two new faces together.", "The slab is bare and stoichiometric. A learned potential (PET-OMat) chose its cut and starting positions, from which r²SCAN relaxed it, with its middle held. A reconstruction may have been missed.", "The values leave out spin–orbit coupling.", "The remaining notes are on the crystal's structure and ground state.", "The gap in r²SCAN is typically 20 to 30% too narrow, by our tests."], "structure": {"cell": {"a": 5.637, "b": 6.529, "c": 6.834, "alpha": 103.14, "beta": 106.66, "gamma": 109.38}, "sites": [["Na", "2i", 0.1738, 0.3567, 0.1219], ["P", "2i", 0.1777, 0.3633, 0.6748], ["Te", "2i", 0.3804, 0.9443, 0.7448], ["O", "2i", 0.0396, 0.6419, 0.2397], ["O", "2i", 0.0508, 0.2121, 0.4253], ["O", "2i", 0.2612, 0.9326, 0.9795], ["O", "2i", 0.3739, 0.6099, 0.7012], ["O", "2i", 0.3769, 0.2755, 0.8015]], "relaxed_in": "r²SCAN", "starting_structure": "a calculated one from the Open Quantum Materials Database", "slab": {"atoms": 80, "thickness_A": 24.3, "surface_cell": {"a": 6.53, "b": 7.37, "gamma": 65.1}}}, "values": {"surface_energy_J_per_m2": 0.39, "ionisation_energy_eV": 5.85, "electron_affinity_eV": 1.57, "ionisation_energy_hse06_eV": 6.41, "electron_affinity_hse06_eV": 1.32, "gap_at_face_eV": 4.28, "tensile_surface_stress_averaged_over_directions_N_per_m": -0.4, "outer_atoms_move_out_from_slab_middle_A": {"Na": -0.31}}, "ground_state": {"method": "r²SCAN", "program": "dft", "energy_above_hull_meV_per_atom": 0, "magnetic_order": "none"}, "notes_on_the_results": {"notes": ["Another cut of this face gives 0.4 J/m²."]}, "run_times": {"this_property": ["The learned potential PET-OMat, first guess at the structure, which DFT may not use (16 atoms): 12 s on 4 vCPUs (AMD EPYC).", "The learned potential PET-OMat, screening and relaxations of candidate slabs, 3 runs (at most 128 atoms): from 2.0 min (1 face) to 14 min (16 faces) on 16 vCPUs (AMD EPYC), summing to 18 min.", "r²SCAN relaxation in a fixed cell, 8 runs (9 k-points, cell with vacuum): from 19 s (32 atoms, 9 steps) to 44 s (80 atoms, 6 steps) on 16 vCPUs (AMD EPYC), summing to 4.2 min.", "r²SCAN single point, 8 runs (cell with vacuum): from 13 s (32 atoms, 16 k-points) to 33 s (80 atoms, 12 k-points) on 16 vCPUs (AMD EPYC), summing to 3.4 min.", "r²SCAN single point, 7 runs: from 12 s (16 atoms, 60 k-points) to 29 s (48 atoms, 4 k-points, cell with vacuum) on 4 vCPUs (AMD EPYC), summing to 2.3 min.", "r²SCAN single point with band energies, 4 runs (cell with vacuum): from 42 s (48 atoms, 16 k-points, bands at 29 k-points) to 67 s (80 atoms, 12 k-points, bands at 20 k-points) on 16 vCPUs (AMD EPYC), summing to 4.0 min.", "r²SCAN single point with band energies, 2 runs (16 atoms, 36 k-points, bands at 1 k-point): 10 to 11 s each on 4 vCPUs (AMD EPYC).", "HSE06 single point with band energies (16 atoms, 36 k-points, bands at 5 k-points): 17 s on 16 vCPUs (AMD EPYC).", "HSE06 single point, 4 runs (cell with vacuum): from 31 s (32 atoms, 6 k-points) to 43 s (48 atoms, 4 k-points) on 16 vCPUs (AMD EPYC), summing to 2.6 min.", "Together these used 8.8 vCPU-hours.", "These runs were for 4 cuts of its faces together."]}}